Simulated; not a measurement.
{"subject": "Diffusion of Sn along the Σ11 (113)[1-10] symmetric tilt boundary of Mo (bcc)", "series": ["Solutes and the host's own atoms diffusing along the Σ11 (113)[1-10] symmetric tilt boundary of Mo (bcc), in which the moving element changes", "Diffusion of Sn along grain boundaries of Mo (bcc), in which the boundary changes", "Diffusion of Sn along the Σ11 (113)[1-10] symmetric tilt boundary of metals, in which the host changes"], "method": "Plane-wave PAW r²SCAN, at a cutoff of 450 eV, with no spin–orbit coupling, zero-point energy, tunnelling or entropy. The periodic cell has 168 sites and one defect, 10.0 Å from its images. Its size is fixed, as are the atoms at its second boundary, 13.6 Å away. The perfect crystal's cell has 128 sites, and meshes that are about as dense. A learned potential proposed the defect's forms and the hops between them, some of several atoms at once, within about 4.5 Å of the boundary. An optimiser of ours then relaxed on r²SCAN's forces the forms that might be lowest, and the forms and saddles of the lowest routes, aiming at 0.03 eV/Å, on 4 k-points and with a Gaussian smearing of 0.25 eV. Those runs had no spin. It passed by those of the host's hops that the potential, corrected by the case's DFT results, put about 0.3 eV or more under their route's top. For some lesser hop it found only a path that stays under the route's top, and no saddle. Hops in which atoms pass from site to site in a ring round the cell were left out. Each relaxed hop was traced from end to end, in steps that move no atom by more than about 1 Å, so a short one may have no points but its ends and its top. No frequencies were calculated. Each energy is a single point on 22 k-points, with a search for lower electronic states, extrapolated from a smearing of 0.15 eV. There the program solves a few k-points and interpolates to the rest, and the search's trials take a coarser mesh. The other methods are such single points on r²SCAN's deciding structures, on 22 k-points, scaled to their own volume of Mo: PBEsol (300 eV, lengths × 0.9932) and RPBE (300 eV, lengths × 1.008). Lengths, charges and moments are r²SCAN's. A route is a chain of hops that carries Sn on without end, at least partly along the named direction, and its migration barrier is its highest point over that defect's lowest form. A guest and its vacancy or extra atom travel together, within about half the cell's width, so routes on which they part are left out. Each activation energy counts from the lowest state in its own cell, so where the boundary binds the mover it can have a higher one than the crystal and still carry more. An activation energy adds the cost of forming that defect from the lowest state of Sn in the same cell, with the host's atoms taken from or given to the perfect crystal.", "known_errors": "In random cases without a gap, a second search, twice as hard and on another potential, changed the easiest direction's value by 0.03 eV on average (2% of the mean value), and by over 0.1 eV in 4 of 32, and the other direction's by 0.02 eV on average (1% of the mean value), and by over 0.1 eV in 3 of 32. In tests, mostly of metals' grain boundaries, a new search in a cell of about twice the area changed the easiest direction's value by 0.15 eV on average (8% of the mean value), and by over 0.1 eV in 7 of 12, and the other direction's by 0.13 eV on average (6% of the mean value), and by over 0.1 eV in 3 of 11. One ordered boundary or interface at 0 K isn't a real one, which is more disordered and has many routes.", "lab_check": "This sort missed its lab check, of activation energies in metals. Differences between guests in one metal were off by 0.41 eV, or 148% of their measured size. Differences between metals' self-diffusion were off by 0.50 eV, or 54% of their measured size. Most guests' measurements are of the triple product, which includes segregation, and were compared with the route's top over the guest in the perfect crystal. The median of three of our higher-energy boundaries stood for a polycrystal. Each was taken in its easiest direction, though a real polycrystal needs the harder ones too.", "clean_boundary": {"method": "r²SCAN", "crystal": "bcc", "sigma": 11, "disorientation_deg": 50.48, "energy_J_m2": 2.032, "excess_volume_A": 0.28, "work_of_separation_J_m2": 4.6, "roomiest_hole_radius_A": 2.22, "roomiest_hole_radius_in_the_bulk_A": 1.76, "repeat_in_coincidence_cells": 1, "found_by": "A search of 5,109 trials on interatomic potentials, ranked by the learned PET-MAD, varied the grains' slide, the boundary's number of atoms and its repeat, at the crystal's composition. r²SCAN relaxed the lowest candidates, and this is the lowest of those that ended soundly, or the simplest that ties with it."}, "doubts": ["Some of these results are doubtful; see the notes after them."], "in_the_perfect_crystal": [{"defect": "Sn on a site", "searched": {"PET-MAD": {"starts": 5, "forms": 1}, "r²SCAN": {"forms": 1}}, "forms": [{"form": "A", "Sn": {"neighbours_A": {"Mo": [2.8, 2.8, 2.8, 2.8, 2.8, 2.8, 2.8, 2.8, 3.14, 3.14, 3.14, 3.14, 3.14, 3.14]}, "next_atom_beyond_those_A": 4.47, "Voronoi_volume_A3": 16.5, "from_the_nearest_Mo_site_A": 0.0, "Bader_charge_e": -0.22}, "over_the_lowest_form_eV": {"r²SCAN": 0.0}}], "lowest_form_over_the_lowest_state_of_Sn_here_eV": {"r²SCAN": 0.0, "PBEsol": 0.0, "RPBE": 0.0}}, {"defect": "Sn in place of Mo, with one Mo vacancy", "searched": {"PET-MAD": {"starts": 25, "forms": 6, "paths": 15}, "r²SCAN": {"forms": 2, "paths": 2}}, "forms": [{"form": "A", "Sn": {"neighbours_A": {"Mo": [2.75, 2.75, 2.75, 2.87, 2.87, 2.87, 3.0, 3.0, 3.0, 3.01, 3.29, 3.29, 3.3]}, "next_atom_beyond_those_A": 4.22, "Voronoi_volume_A3": 18.6, "from_the_nearest_Mo_site_A": 0.28, "Bader_charge_e": -0.2}, "emptiest_Mo_site_before_it_was_emptied": {"neighbours_A": {"Mo": [2.73, 2.73, 2.73, 2.73, 2.73, 2.73, 2.73, 2.73, 3.15, 3.15, 3.15, 3.15, 3.15, 3.15]}, "next_atom_beyond_those_A": 4.46, "Voronoi_volume_A3": 15.6}, "nearest_atom_to_that_site_now_A": 2.45, "Sn_to_that_A": 2.45, "over_the_lowest_form_eV": {"r²SCAN": 0.0}}, {"form": "B", "Sn": {"neighbours_A": {"Mo": [2.8, 2.8, 2.8, 2.8, 2.8, 2.8, 2.81, 2.81, 3.12, 3.12, 3.12, 3.13, 3.15, 3.15]}, "next_atom_beyond_those_A": 4.45, "Voronoi_volume_A3": 16.5, "from_the_nearest_Mo_site_A": 0.02, "Bader_charge_e": -0.22}, "emptiest_Mo_site_before_it_was_emptied": {"neighbours_A": {"Mo": [2.73, 2.73, 2.73, 2.73, 2.73, 2.73, 2.73, 2.73, 3.15, 3.15, 3.15, 3.15, 3.15, 3.15]}, "next_atom_beyond_those_A": 4.46, "Voronoi_volume_A3": 15.6}, "nearest_atom_to_that_site_now_A": 2.68, "Sn_to_that_A": 4.43, "over_the_lowest_form_eV": {"r²SCAN": 0.63}}], "lowest_form_over_the_lowest_state_of_Sn_here_eV": {"r²SCAN": 2.4, "PBEsol": 2.34, "RPBE": 2.13}, "main_hops": [{"hop": 1, "between_forms": ["A", "A"], "atoms_that_move_A": [["Sn", 2.18]], "Sn_at_the_top": {"neighbours_A": {"Mo": [2.72, 2.72, 2.72, 2.72, 2.72, 2.72]}, "next_atom_beyond_those_A": 3.41, "Voronoi_volume_A3": 20.2, "Bader_charge_e": -0.08}, "top_over_its_two_ends_eV": {"r²SCAN": [0.61, 0.61]}, "top_over_the_lowest_form_eV": {"r²SCAN": 0.61}}, {"hop": 2, "between_forms": ["A", "B"], "atoms_that_move_A": [["Mo", 2.67]], "Mo_at_the_top": {"neighbours_A": {"Mo": [2.63, 2.67, 2.67, 2.7, 2.7, 2.78, 3.18, 3.18], "Sn": [3.08]}, "next_atom_beyond_those_A": 3.58, "Voronoi_volume_A3": 19.2, "Bader_charge_e": 0.11}, "top_over_its_two_ends_eV": {"r²SCAN": [1.75, 1.12]}, "top_over_the_lowest_form_eV": {"r²SCAN": 1.75}}], "lowest_route_in_any_direction": {"hops_in_a_repeat": 7, "repeat_A": 2.74, "highest_hop": 2, "migration_barrier_eV": {"r²SCAN": 1.75, "PBEsol": 1.65, "RPBE": 1.58}}}, {"defect": "Sn as an interstitial, or on a site beside an interstitial Mo atom", "not_calculated": "The learned potential put this defect's forms, and any routes that it found, over 1 eV above another's."}], "at_the_boundary": [{"defect": "Sn on a site", "searched": {"PET-MAD": {"starts": 34, "forms": 18}, "r²SCAN": {"forms": 1}}, "forms": [{"form": "A", "Sn": {"height_A": 0.17, "neighbours_A": {"Mo": [2.8, 3.03, 3.03, 3.06, 3.11, 3.15, 3.18, 3.19, 3.2, 3.2, 3.21, 3.25, 3.25, 3.3, 3.3]}, "next_atom_beyond_those_A": 3.78, "Voronoi_volume_A3": 20.7, "from_the_nearest_Mo_site_A": 0.24, "Bader_charge_e": -0.06}, "over_the_lowest_form_eV": {"r²SCAN": 0.0}}], "lowest_form_over_the_lowest_state_of_Sn_here_eV": {"r²SCAN": 0.0, "PBEsol": 0.0, "RPBE": 0.0}}, {"defect": "Sn in place of Mo, with one Mo vacancy", "searched": {"PET-MAD": {"starts": 292, "forms": 313, "paths": 616}, "r²SCAN": {"forms": 29, "paths": 25, "further_tops_looked_at": 8}}, "forms": [{"form": "A", "Sn": {"height_A": 1.23, "neighbours_A": {"Mo": [2.84, 2.91, 2.97, 2.98, 3.0, 3.0, 3.08, 3.08, 3.22, 3.29, 3.31, 3.31]}, "next_atom_beyond_those_A": 3.68, "Voronoi_volume_A3": 21.0, "from_the_nearest_Mo_site_A": 0.77, "Bader_charge_e": -0.17}, "emptiest_Mo_site_before_it_was_emptied": {"height_A": 0.16, "neighbours_A": {"Mo": [2.47, 2.52, 2.69, 2.69, 2.69, 2.69, 2.78, 2.97, 2.98, 2.98, 2.98]}, "next_atom_beyond_those_A": 4.09, "Voronoi_volume_A3": 15.1}, "nearest_atom_to_that_site_now_A": 1.74, "Sn_to_that_A": 1.74, "over_the_lowest_form_eV": {"r²SCAN": 0.0}}, {"form": "B", "Sn": {"height_A": 2.33, "neighbours_A": {"Mo": [2.71, 2.71, 2.83, 2.83, 2.9, 2.99, 3.0, 3.03, 3.09]}, "next_atom_beyond_those_A": 3.4, "Voronoi_volume_A3": 20.0, "from_the_nearest_Mo_site_A": 1.24, "Bader_charge_e": -0.18}, "emptiest_Mo_site_before_it_was_emptied": {"height_A": 3.66, "neighbours_A": {"Mo": [2.58, 2.7, 2.72, 2.72, 2.73, 2.73, 2.73, 2.79]}, "next_atom_beyond_those_A": 3.13, "Voronoi_volume_A3": 15.6}, "nearest_atom_to_that_site_now_A": 1.41, "Sn_to_that_A": 1.41, "over_the_lowest_form_eV": {"r²SCAN": 1.22}}, {"form": "C", "Sn": {"height_A": 3.54, "neighbours_A": {"Mo": [2.7, 2.75, 2.75, 2.81, 2.82, 2.91, 2.96, 2.96, 3.05, 3.23, 3.25, 3.34, 3.38]}, "next_atom_beyond_those_A": 3.93, "Voronoi_volume_A3": 18.1, "from_the_nearest_Mo_site_A": 0.22, "Bader_charge_e": -0.25}, "emptiest_Mo_site_before_it_was_emptied": {"height_A": 2.29, "neighbours_A": {"Mo": [2.52, 2.62, 2.66, 2.72, 2.72, 2.84, 2.98, 2.98, 3.07, 3.07, 3.13, 3.16, 3.16]}, "next_atom_beyond_those_A": 4.26, "Voronoi_volume_A3": 16.0}, "nearest_atom_to_that_site_now_A": 1.51, "Sn_to_that_A": 2.52, "host_atoms_well_off_their_sites": 1, "over_the_lowest_form_eV": {"r²SCAN": 1.38}}, {"form": "D", "Sn": {"height_A": 0.05, "neighbours_A": {"Mo": [2.6, 2.65, 2.66, 2.78, 2.8, 2.82, 2.83, 2.95, 2.98, 2.99, 3.11]}, "next_atom_beyond_those_A": 4.16, "Voronoi_volume_A3": 16.5, "from_the_nearest_Mo_site_A": 0.24, "Bader_charge_e": -0.42}, "emptiest_Mo_site_before_it_was_emptied": {"height_A": 1.11, "neighbours_A": {"Mo": [2.58, 2.58, 2.67, 2.67, 2.69, 2.69, 2.74, 3.01, 3.16, 3.16, 3.17, 3.25, 3.25]}, "next_atom_beyond_those_A": 3.84, "Voronoi_volume_A3": 15.8}, "nearest_atom_to_that_site_now_A": 1.32, "Sn_to_that_A": 2.47, "host_atoms_well_off_their_sites": 1, "over_the_lowest_form_eV": {"r²SCAN": 2.2}}], "lowest_form_over_the_lowest_state_of_Sn_here_eV": {"r²SCAN": 1.03, "PBEsol": 1.04, "RPBE": 0.96}, "main_hops": [{"hop": 1, "between_forms": ["one that isn't listed", "one that isn't listed"], "atoms_that_move_A": [["Mo", 2.47]], "Mo_at_the_top": {"height_A": 0.74, "neighbours_A": {"Mo": [2.32, 2.53, 2.63, 2.88], "Sn": [2.66]}, "next_atom_beyond_those_A": 3.11, "Voronoi_volume_A3": 18.0, "Bader_charge_e": -0.04}, "top_over_the_lowest_form_eV": {"r²SCAN": 2.13}}, {"hop": 2, "between_forms": ["C", "one that isn't listed"], "atoms_that_move_A": [["Sn", 2.67], ["Mo", 1.33], ["Mo", 1.27]], "Sn_at_the_top": {"height_A": 2.31, "neighbours_A": {"Mo": [2.64, 2.68, 2.76, 2.84, 2.87, 2.93, 2.95, 3.06, 3.11, 3.27, 3.35, 3.43]}, "next_atom_beyond_those_A": 4.15, "Voronoi_volume_A3": 18.8, "Bader_charge_e": -0.34}, "top_over_the_lowest_form_eV": {"r²SCAN": 2.16}}, {"hop": 3, "between_forms": ["B", "C"], "atoms_that_move_A": [["Mo", 2.56], ["Mo", 1.53], ["Sn", 1.3]], "Sn_at_the_top": {"height_A": 3.42, "neighbours_A": {"Mo": [2.77, 2.79, 2.82, 2.83, 2.91, 2.92, 2.94, 3.01, 3.07, 3.1, 3.12, 3.28, 3.29]}, "next_atom_beyond_those_A": 3.73, "Voronoi_volume_A3": 18.1, "Bader_charge_e": -0.24}, "top_over_its_two_ends_eV": {"r²SCAN": [0.99, 0.84]}, "top_over_the_lowest_form_eV": {"r²SCAN": 2.22}}, {"hop": 4, "between_forms": ["A", "D"], "atoms_that_move_A": [["Mo", 2.78], ["Sn", 1.76], ["Mo", 1.4]], "Sn_at_the_top": {"height_A": 0.1, "neighbours_A": {"Mo": [2.61, 2.63, 2.72, 2.75, 2.76, 2.78, 2.85, 2.95, 2.97, 3.0, 3.01]}, "next_atom_beyond_those_A": 4.06, "Voronoi_volume_A3": 16.3, "Bader_charge_e": -0.39}, "top_over_its_two_ends_eV": {"r²SCAN": [2.74, 0.55]}, "top_over_the_lowest_form_eV": {"r²SCAN": 2.74}}, {"hop": 5, "between_forms": ["one that isn't listed", "one that isn't listed"], "atoms_that_move_A": [["Mo", 2.66], ["Mo", 2.24]], "Mo_at_the_top": {"height_A": 1.75, "neighbours_A": {"Mo": [2.54, 2.63, 2.68, 2.9, 2.96, 3.01, 3.1], "Sn": [3.21]}, "next_atom_beyond_those_A": 3.24, "Voronoi_volume_A3": 20.1, "Bader_charge_e": 0.1}, "top_over_the_lowest_form_eV": {"r²SCAN": 2.75}}], "lowest_route_along_[1-10]": {"hops_in_a_repeat": 8, "repeat_A": {"[1-10]": 4.46, "[33-2]": 0.0}, "highest_hop": 3, "migration_barrier_eV": {"r²SCAN": 2.22, "PBEsol": 2.2, "RPBE": 2.13}}, "lowest_route_along_[33-2]": {"hops_in_a_repeat": 17, "repeat_A": {"[1-10]": 2.23, "[33-2]": 7.39}, "highest_hop": 5, "migration_barrier_eV": {"r²SCAN": 2.75, "PBEsol": 2.75, "RPBE": 2.58}}}, {"defect": "Sn as an interstitial, or on a site beside an interstitial Mo atom", "searched": {"PET-MAD": {"starts": 240, "forms": 133, "paths": 1514}, "r²SCAN": {"forms": 30, "paths": 17, "further_tops_looked_at": 45}}, "forms": [{"form": "A", "Sn": {"height_A": 0.17, "neighbours_A": {"Mo": [2.82, 3.01, 3.05, 3.05, 3.15, 3.17, 3.17, 3.2, 3.21, 3.22, 3.23, 3.25, 3.25, 3.33, 3.34]}, "next_atom_beyond_those_A": 3.81, "Voronoi_volume_A3": 20.9, "from_the_nearest_Mo_site_A": 0.24, "Bader_charge_e": -0.07}, "Mo_atom_farthest_off_a_site": {"height_A": 0.97, "neighbours_A": {"Mo": [2.28, 2.51, 2.61, 2.62, 2.65, 2.78, 2.89, 2.96]}, "next_atom_beyond_those_A": 3.13, "Voronoi_volume_A3": 15.2, "from_the_nearest_Mo_site_A": 1.42}, "Sn_to_that_A": 4.63, "host_atoms_well_off_their_sites": 2, "over_the_lowest_form_eV": {"r²SCAN": 0.0}}, {"form": "B", "Sn": {"height_A": 0.28, "neighbours_A": {"Mo": [2.79, 2.82, 2.87, 2.93, 2.96, 3.04, 3.14, 3.15, 3.16, 3.17, 3.21, 3.24, 3.31]}, "next_atom_beyond_those_A": 3.57, "Voronoi_volume_A3": 19.6, "from_the_nearest_Mo_site_A": 0.31, "Bader_charge_e": -0.09}, "Mo_atom_farthest_off_a_site": {"height_A": 1.12, "neighbours_A": {"Mo": [2.44, 2.49, 2.59, 2.6, 2.62, 2.67, 2.69, 2.91, 3.05]}, "next_atom_beyond_those_A": 3.28, "Voronoi_volume_A3": 14.9, "from_the_nearest_Mo_site_A": 1.36}, "Sn_to_that_A": 4.64, "host_atoms_well_off_their_sites": 3, "over_the_lowest_form_eV": {"r²SCAN": 0.05}}, {"form": "C", "Sn": {"height_A": 0.18, "neighbours_A": {"Mo": [2.81, 3.02, 3.05, 3.09, 3.12, 3.18, 3.19, 3.21, 3.21, 3.21, 3.23, 3.25, 3.26, 3.3, 3.31]}, "next_atom_beyond_those_A": 3.82, "Voronoi_volume_A3": 21.0, "from_the_nearest_Mo_site_A": 0.23, "Bader_charge_e": -0.07}, "Mo_atom_farthest_off_a_site": {"height_A": 0.93, "neighbours_A": {"Mo": [2.27, 2.43, 2.65, 2.66, 2.76, 2.77, 2.93]}, "next_atom_beyond_those_A": 3.02, "Voronoi_volume_A3": 15.4, "from_the_nearest_Mo_site_A": 1.34}, "Sn_to_that_A": 4.57, "host_atoms_well_off_their_sites": 2, "over_the_lowest_form_eV": {"r²SCAN": 0.07}}, {"form": "D", "Sn": {"height_A": 0.18, "neighbours_A": {"Mo": [2.68, 2.73, 2.81, 2.83, 2.87, 2.92, 2.94, 3.15, 3.2, 3.25, 3.28]}, "next_atom_beyond_those_A": 3.62, "Voronoi_volume_A3": 19.1, "from_the_nearest_Mo_site_A": 0.67, "Bader_charge_e": -0.13}, "Mo_atom_farthest_off_a_site": {"height_A": 0.11, "neighbours_A": {"Mo": [2.38, 2.42, 2.55, 2.63, 2.66, 2.72, 2.99], "Sn": [2.68]}, "next_atom_beyond_those_A": 3.17, "Voronoi_volume_A3": 15.1, "from_the_nearest_Mo_site_A": 1.93}, "Sn_to_that_A": 2.68, "host_atoms_well_off_their_sites": 1, "over_the_lowest_form_eV": {"r²SCAN": 0.74}}, {"form": "E", "Sn": {"height_A": 0.16, "neighbours_A": {"Mo": [2.69, 2.73, 2.81, 2.84, 2.87, 2.93, 2.95, 3.17, 3.18, 3.24, 3.28]}, "next_atom_beyond_those_A": 3.61, "Voronoi_volume_A3": 19.2, "from_the_nearest_Mo_site_A": 0.66, "Bader_charge_e": -0.13}, "Mo_atom_farthest_off_a_site": {"height_A": 0.27, "neighbours_A": {"Mo": [2.39, 2.41, 2.52, 2.66, 2.67, 2.72], "Sn": [2.69]}, "next_atom_beyond_those_A": 3.0, "Voronoi_volume_A3": 15.1, "from_the_nearest_Mo_site_A": 2.01}, "Sn_to_that_A": 2.69, "host_atoms_well_off_their_sites": 1, "over_the_lowest_form_eV": {"r²SCAN": 0.74}}, {"form": "F", "Sn": {"height_A": 1.46, "neighbours_A": {"Mo": [2.73, 2.73, 2.74, 2.76, 2.76, 2.78, 2.82, 2.84, 2.94, 3.01, 3.13, 3.13, 3.33, 3.33]}, "next_atom_beyond_those_A": 4.3, "Voronoi_volume_A3": 16.1, "from_the_nearest_Mo_site_A": 0.02, "Bader_charge_e": -0.21}, "Mo_atom_farthest_off_a_site": {"height_A": 1.07, "neighbours_A": {"Mo": [2.46, 2.5, 2.59, 2.65, 2.65, 2.7, 2.7, 3.06], "Sn": [2.82]}, "next_atom_beyond_those_A": 3.31, "Voronoi_volume_A3": 15.1, "from_the_nearest_Mo_site_A": 1.32}, "Sn_to_that_A": 2.82, "host_atoms_well_off_their_sites": 3, "over_the_lowest_form_eV": {"r²SCAN": 0.89}}, {"form": "G", "Sn": {"height_A": 1.44, "neighbours_A": {"Mo": [2.54, 2.59, 2.7, 2.7, 2.72, 2.72, 2.76, 2.85, 3.03]}, "next_atom_beyond_those_A": 3.35, "Voronoi_volume_A3": 16.2, "from_the_nearest_Mo_site_A": 1.36, "Bader_charge_e": -0.32}, "Mo_atom_farthest_off_a_site": {"height_A": 0.76, "neighbours_A": {"Mo": [2.45, 2.52, 2.53, 2.69, 2.69, 2.87, 3.0, 3.0, 3.04, 3.04, 3.1]}, "next_atom_beyond_those_A": 3.89, "Voronoi_volume_A3": 15.7, "from_the_nearest_Mo_site_A": 1.46}, "Sn_to_that_A": 5.26, "host_atoms_well_off_their_sites": 3, "over_the_lowest_form_eV": {"r²SCAN": 0.9}}], "lowest_form_over_the_lowest_state_of_Sn_here_eV": {"r²SCAN": 1.38, "PBEsol": 1.4, "RPBE": 1.34}, "main_hops": [{"hop": 1, "between_forms": ["E", "D"], "atoms_that_move_A": [["Sn", 3.22], ["Mo", 2.11], ["Mo", 2.1], ["Mo", 0.9]], "Sn_at_the_top": {"height_A": 0.18, "neighbours_A": {"Mo": [2.52, 2.53, 2.61, 2.63, 2.65, 2.83, 2.84, 3.11, 3.13]}, "next_atom_beyond_those_A": 3.83, "Voronoi_volume_A3": 16.5, "Bader_charge_e": -0.53}, "top_over_its_two_ends_eV": {"r²SCAN": [0.83, 0.84]}, "top_over_the_lowest_form_eV": {"r²SCAN": 1.57}}, {"hop": 2, "between_forms": ["G", "F"], "atoms_that_move_A": [["Mo", 1.47], ["Mo", 1.42], ["Mo", 1.42], ["Sn", 1.34], ["Mo", 1.29], ["Mo", 1.2], ["Mo", 0.81], ["Mo", 0.81]], "Sn_at_the_top": {"height_A": 1.43, "neighbours_A": {"Mo": [2.7, 2.75, 2.75, 2.76, 2.76, 2.76, 2.77, 2.95, 3.02, 3.17, 3.17, 3.28, 3.28, 3.38]}, "next_atom_beyond_those_A": 4.38, "Voronoi_volume_A3": 16.6, "Bader_charge_e": -0.23}, "top_over_its_two_ends_eV": {"r²SCAN": [1.3, 1.31]}, "top_over_the_lowest_form_eV": {"r²SCAN": 2.19}}], "lowest_route_along_[1-10]": {"hops_in_a_repeat": 6, "repeat_A": {"[1-10]": 4.46, "[33-2]": 0.0}, "highest_hop": 1, "migration_barrier_eV": {"r²SCAN": 1.57, "PBEsol": 1.59, "RPBE": 1.44}}, "lowest_route_along_[33-2]": {"hops_in_a_repeat": 12, "repeat_A": {"[1-10]": 2.23, "[33-2]": 7.39}, "highest_hop": 2, "migration_barrier_eV": {"r²SCAN": 2.19, "PBEsol": 2.21, "RPBE": 2.1}}}], "result": {"in the perfect crystal": {"carried_in_r²SCAN_by": "Sn in place of Mo, with one Mo vacancy", "activation_energy_eV": {"r²SCAN": 4.16, "PBEsol": 3.99, "RPBE": 3.71}}, "along [1-10]": {"carried_in_r²SCAN_by": "Sn as an interstitial, or on a site beside an interstitial Mo atom", "activation_energy_eV": {"r²SCAN": 2.95, "PBEsol": 2.99, "RPBE": 2.78}}, "along [33-2]": {"carried_in_r²SCAN_by": "Sn as an interstitial, or on a site beside an interstitial Mo atom", "activation_energy_eV": {"r²SCAN": 3.57, "PBEsol": 3.61, "RPBE": 3.44}}, "segregation_energy_eV_negative_if_bound": {"r²SCAN": -1.28, "PBEsol": -1.26, "RPBE": -1.26}, "easiest_top_over_the_lowest_state_in_the_perfect_crystal_eV": {"r²SCAN": 1.66, "PBEsol": 1.73, "RPBE": 1.52}, "easiest_direction_less_the_perfect_crystal_eV": {"r²SCAN": -1.21, "PBEsol": -1.0, "RPBE": -0.93}, "agreement": "The methods agree on the sign. In r²SCAN, PBEsol and RPBE the activation energy is lower along the boundary. They span 0.28 eV, or 23% of the largest.", "with_the_segregation_energy_counted": {"about": "That difference plus the segregation energy is the change in the activation energy of the flux of Sn, while it's dilute and in equilibrium with the perfect crystal. A strongly bound one soon fills its sites, and then gains less.", "easiest_direction_less_the_perfect_crystal_eV": {"r²SCAN": -2.49, "PBEsol": -2.26, "RPBE": -2.19}, "agreement": "The methods agree on the sign. In r²SCAN, PBEsol and RPBE that flux has a lower activation energy along the boundary. They span 0.30 eV, or 12% of the largest."}, "log10_rates": {"about": "The common logarithm of (kT/h) exp(−E/kT), per second, with that activation energy as E. The prefactor is assumed, and entropies and correlation are left out, so it may be off by a few powers of ten.", "at_100_C": {"easiest direction": {"r²SCAN": -27.0, "PBEsol": -27.5, "RPBE": -24.7, "spread": 2.8}, "perfect crystal": {"r²SCAN": -43.3, "PBEsol": -41.0, "RPBE": -37.2, "spread": 6.1}}, "at_400_C": {"easiest direction": {"r²SCAN": -8.9, "PBEsol": -9.2, "RPBE": -7.7, "spread": 1.5}, "perfect crystal": {"r²SCAN": -18.0, "PBEsol": -16.7, "RPBE": -14.6, "spread": 3.4}}}}, "structures": {"of": "Sn as an interstitial, or on a site beside an interstitial Mo atom, at the boundary, relaxed in r²SCAN", "cell_A": [[6.6838, 7.3892, 0.0], [-6.6838, 7.3892, 0.0], [0.0, 0.0, 27.1508]], "boundary_at_z_A": 13.58, "symbols": "Mo Mo Mo Mo Mo Mo Mo Mo Mo Mo Mo Mo Mo Mo Mo Mo Mo Mo Mo Mo Mo Mo Mo Mo Mo Mo Mo Mo Mo Mo Mo Mo Mo Mo Mo Mo Mo Mo Mo Mo Mo Mo Mo Mo Mo Mo Mo Mo Mo Mo Mo Mo Mo Mo Mo Mo Mo Mo Mo Mo Mo Mo Mo Mo Mo Mo Mo Mo Mo Mo Mo Mo Mo Mo Mo Mo Mo Mo Mo Mo Mo Mo Mo Mo Mo Mo Mo Mo Mo Mo Mo Mo Mo Mo Mo Mo Mo Mo Mo Mo Mo Mo Mo Mo Mo Mo Mo Mo Mo Mo Mo Mo Mo Mo Mo Mo Mo Mo Mo Mo Mo Mo Mo Mo Mo Mo Mo Mo Mo Mo Mo Mo Mo Mo Mo Mo Mo Mo Mo Mo Mo Mo Mo Mo Mo Mo Mo Mo Mo Mo Mo Mo Mo Mo Mo Mo Mo Mo Mo Mo Mo Mo Mo Mo Mo Mo Mo Mo Sn", "lowest_form_A": [[-1.11, 7.18, 0.16], [-1.11, 4.39, 0.2], [3.34, 1.75, 0.41], [1.11, 6.43, 1.46], [1.11, 3.72, 1.67], [1.11, 1.04, 25.18], [1.11, 3.63, 25.9], [1.11, 6.36, 26.04], [-3.34, 14.56, 0.16], [-3.34, 11.78, 0.2], [1.11, 9.14, 0.41], [-1.11, 13.82, 1.46], [-1.11, 11.11, 1.67], [-1.11, 8.43, 25.18], [-1.11, 11.02, 25.9], [-1.11, 13.75, 26.04], [1.11, 14.56, 0.16], [1.11, 11.78, 0.2], [5.57, 9.14, 0.41], [3.34, 13.82, 1.46], [3.34, 11.11, 1.67], [3.34, 8.43, 25.18], [3.34, 11.02, 25.9], [3.34, 13.75, 26.04], [1.11, 1.14, 2.26], [-1.11, 5.73, 2.74], [3.34, 3.09, 3.07], [3.34, 0.42, 3.64], [1.11, 5.06, 4.13], [1.12, 2.43, 4.54], [-1.11, 7.11, 5.04], [-1.11, 4.42, 5.52], [3.34, 1.76, 5.96], [1.11, 6.45, 6.45], [1.11, 3.77, 6.94], [1.12, 1.1, 7.38], [-1.1, 5.77, 7.89], [3.34, 3.11, 8.36], [3.34, 0.44, 8.78], [1.11, 5.11, 9.32], [1.11, 2.49, 9.76], [-1.08, 7.12, 10.2], [-1.11, 4.44, 10.86], [3.35, 1.78, 11.16], [1.1, 6.39, 11.57], [1.1, 3.82, 12.3], [1.1, 1.21, 12.44], [3.31, 0.09, 13.74], [3.36, 2.78, 13.8], [-1.12, 5.61, 14.06], [1.11, 0.9, 15.06], [1.13, 3.62, 15.24], [1.11, 6.25, 15.89], [3.33, 1.6, 16.36], [-1.1, 4.28, 16.69], [-1.09, 6.96, 17.27], [1.11, 2.31, 17.75], [1.11, 4.95, 18.19], [3.34, 0.28, 18.72], [3.34, 2.96, 19.16], [-1.1, 5.63, 19.62], [1.12, 0.95, 20.13], [1.12, 3.63, 20.58], [1.11, 6.31, 21.06], [3.34, 1.63, 21.55], [-1.11, 4.29, 22.0], [-1.11, 6.97, 22.45], [1.11, 2.31, 22.96], [1.11, 4.93, 23.4], [3.34, 0.3, 23.85], [3.34, 2.97, 24.49], [-1.11, 5.62, 24.78], [-1.11, 8.53, 2.27], [-3.34, 13.12, 2.74], [1.11, 10.47, 3.07], [1.11, 7.81, 3.64], [-1.12, 12.45, 4.12], [-1.12, 9.81, 4.55], [-3.34, 14.5, 5.04], [-3.34, 11.82, 5.52], [1.11, 9.14, 5.97], [-1.11, 13.85, 6.44], [-1.12, 11.15, 6.93], [-1.12, 8.47, 7.4], [-3.35, 13.16, 7.88], [1.11, 10.48, 8.33], [1.11, 7.81, 8.82], [-1.12, 12.49, 9.27], [-1.12, 9.85, 9.77], [-3.36, 14.51, 10.21], [-3.34, 11.82, 10.83], [1.12, 9.18, 11.16], [-1.18, 13.82, 11.47], [-1.12, 11.16, 12.28], [-1.11, 8.43, 12.46], [1.11, 7.66, 13.74], [1.12, 10.44, 13.79], [-1.17, 13.66, 16.0], [-1.11, 8.31, 15.05], [-1.16, 10.98, 15.3], [1.1, 12.91, 14.84], [1.11, 9.03, 16.37], [-3.36, 11.67, 16.71], [-3.36, 14.35, 17.3], [-1.13, 9.68, 17.77], [-1.14, 12.34, 18.24], [1.11, 7.65, 18.69], [1.11, 10.33, 19.2], [-3.35, 13.02, 19.63], [-1.12, 8.32, 20.1], [-1.12, 11.01, 20.59], [-1.12, 13.7, 21.07], [1.12, 9.01, 21.54], [-3.34, 11.68, 22.0], [-3.34, 14.36, 22.46], [-1.12, 9.69, 22.96], [-1.12, 12.32, 23.41], [1.11, 7.69, 23.85], [1.11, 10.36, 24.48], [-3.34, 13.0, 24.78], [3.34, 8.53, 2.26], [1.11, 13.12, 2.73], [5.57, 10.48, 3.07], [5.57, 7.81, 3.63], [3.34, 12.45, 4.12], [3.34, 9.81, 4.55], [1.11, 14.5, 5.04], [1.11, 11.81, 5.51], [5.57, 9.15, 5.96], [3.34, 13.85, 6.44], [3.35, 11.15, 6.93], [3.34, 8.47, 7.4], [1.11, 13.16, 7.86], [5.57, 10.5, 8.35], [5.57, 7.84, 8.78], [3.36, 12.49, 9.28], [3.36, 9.85, 9.76], [1.1, 14.57, 10.11], [1.12, 11.76, 10.65], [5.56, 9.2, 11.15], [3.43, 13.8, 11.47], [3.38, 11.17, 12.31], [3.36, 8.49, 12.45], [5.62, 7.57, 13.75], [5.56, 10.37, 13.79], [1.13, 13.34, 12.61], [3.35, 8.34, 15.08], [3.37, 10.98, 15.3], [3.39, 13.65, 15.98], [5.59, 9.03, 16.37], [1.11, 11.6, 16.9], [1.1, 14.38, 17.39], [3.36, 9.69, 17.78], [3.36, 12.34, 18.23], [5.57, 7.67, 18.73], [5.58, 10.35, 19.17], [1.11, 13.02, 19.66], [3.34, 8.32, 20.11], [3.35, 11.02, 20.6], [3.34, 13.7, 21.07], [5.57, 9.02, 21.55], [1.11, 11.68, 22.02], [1.11, 14.36, 22.47], [3.34, 9.69, 22.96], [3.34, 12.32, 23.41], [5.57, 7.69, 23.85], [5.57, 10.36, 24.49], [1.12, 13.01, 24.79], [3.35, 5.6, 13.75]], "top_of_the_easiest_route_A": [[-1.11, 7.18, 0.16], [-1.11, 4.39, 0.2], [3.34, 1.75, 0.41], [1.11, 6.43, 1.46], [1.11, 3.72, 1.67], [1.11, 1.04, 25.18], [1.11, 3.63, 25.9], [1.11, 6.36, 26.04], [-3.34, 14.56, 0.16], [-3.34, 11.78, 0.2], [1.11, 9.14, 0.41], [-1.11, 13.82, 1.46], [-1.11, 11.11, 1.67], [-1.11, 8.43, 25.18], [-1.11, 11.02, 25.9], [-1.11, 13.75, 26.04], [1.11, 14.56, 0.16], [1.11, 11.78, 0.2], [5.57, 9.14, 0.41], [3.34, 13.82, 1.46], [3.34, 11.11, 1.67], [3.34, 8.43, 25.18], [3.34, 11.02, 25.9], [3.34, 13.75, 26.04], [1.11, 1.13, 2.27], [-1.12, 5.72, 2.73], [3.34, 3.07, 3.06], [3.34, 0.4, 3.64], [1.11, 5.04, 4.12], [1.11, 2.4, 4.54], [-1.11, 7.09, 5.04], [-1.12, 4.4, 5.51], [3.35, 1.73, 5.96], [1.11, 6.43, 6.43], [1.11, 3.73, 6.92], [1.11, 1.03, 7.39], [-1.11, 5.74, 7.87], [3.35, 3.06, 8.33], [3.35, 0.38, 8.79], [1.11, 5.07, 9.25], [1.11, 2.36, 9.67], [-1.11, 7.07, 10.21], [-1.13, 4.38, 10.76], [3.38, 1.72, 11.13], [1.11, 6.45, 11.43], [1.11, 3.5, 11.89], [1.12, 0.96, 12.41], [3.36, 0.33, 13.74], [3.36, 3.02, 13.76], [-1.66, 5.68, 13.77], [1.12, 0.95, 15.06], [1.11, 3.48, 15.62], [1.11, 6.4, 16.09], [3.37, 1.66, 16.38], [-1.13, 4.32, 16.76], [-1.11, 7.01, 17.3], [1.11, 2.29, 17.83], [1.11, 5.0, 18.27], [3.34, 0.3, 18.71], [3.35, 2.99, 19.18], [-1.11, 5.66, 19.63], [1.11, 0.95, 20.11], [1.11, 3.65, 20.6], [1.11, 6.35, 21.08], [3.35, 1.65, 21.55], [-1.11, 4.31, 22.0], [-1.11, 6.99, 22.46], [1.11, 2.32, 22.96], [1.11, 4.94, 23.41], [3.34, 0.32, 23.85], [3.34, 2.98, 24.5], [-1.11, 5.62, 24.78], [-1.12, 8.52, 2.27], [-3.34, 13.11, 2.73], [1.11, 10.46, 3.07], [1.11, 7.8, 3.63], [-1.11, 12.43, 4.12], [-1.11, 9.79, 4.55], [-3.34, 14.48, 5.04], [-3.34, 11.79, 5.51], [1.11, 9.13, 5.95], [-1.12, 13.81, 6.44], [-1.11, 11.13, 6.93], [-1.11, 8.44, 7.4], [-3.34, 13.13, 7.87], [1.12, 10.47, 8.34], [1.11, 7.8, 8.76], [-1.11, 12.45, 9.32], [-1.1, 9.82, 9.74], [-3.35, 14.46, 10.21], [-3.32, 11.77, 10.76], [1.12, 9.18, 11.12], [-1.12, 13.75, 11.58], [-1.11, 11.16, 12.26], [-1.1, 8.47, 12.44], [1.12, 7.8, 13.75], [1.11, 10.45, 13.78], [-2.77, 13.07, 13.77], [-1.1, 8.42, 15.07], [-1.13, 11.09, 15.27], [-1.12, 13.7, 15.9], [1.12, 9.12, 16.39], [-3.32, 11.71, 16.76], [-3.35, 14.4, 17.3], [-1.1, 9.74, 17.78], [-1.11, 12.38, 18.19], [1.11, 7.73, 18.75], [1.12, 10.4, 19.18], [-3.34, 13.06, 19.63], [-1.11, 8.36, 20.11], [-1.11, 11.05, 20.59], [-1.12, 13.72, 21.06], [1.12, 9.05, 21.56], [-3.34, 11.7, 22.0], [-3.34, 14.38, 22.46], [-1.11, 9.71, 22.96], [-1.11, 12.34, 23.41], [1.11, 7.71, 23.86], [1.11, 10.37, 24.49], [-3.34, 13.02, 24.78], [3.34, 8.52, 2.27], [1.11, 13.11, 2.74], [5.57, 10.46, 3.06], [5.57, 7.79, 3.64], [3.34, 12.43, 4.12], [3.34, 9.8, 4.55], [1.11, 14.48, 5.04], [1.11, 11.79, 5.52], [5.56, 9.12, 5.96], [3.34, 13.81, 6.44], [3.34, 11.13, 6.93], [3.34, 8.44, 7.4], [1.12, 13.12, 7.89], [5.56, 10.45, 8.33], [5.56, 7.77, 8.79], [3.34, 12.45, 9.32], [3.33, 9.82, 9.74], [1.11, 14.45, 10.2], [1.12, 11.81, 10.84], [5.54, 9.11, 11.13], [3.35, 13.75, 11.58], [3.35, 11.16, 12.26], [3.33, 8.47, 12.44], [5.56, 7.73, 13.74], [5.55, 10.41, 13.76], [1.11, 13.06, 14.08], [3.34, 8.42, 15.07], [3.36, 11.09, 15.27], [3.34, 13.7, 15.9], [5.55, 9.05, 16.38], [1.11, 11.74, 16.69], [1.11, 14.38, 17.28], [3.33, 9.74, 17.78], [3.34, 12.38, 18.19], [5.57, 7.69, 18.71], [5.56, 10.38, 19.18], [1.11, 13.04, 19.61], [3.34, 8.36, 20.11], [3.34, 11.05, 20.59], [3.34, 13.72, 21.06], [5.57, 9.04, 21.55], [1.11, 11.71, 22.0], [1.11, 14.38, 22.45], [3.34, 9.71, 22.96], [3.34, 12.33, 23.41], [5.57, 7.7, 23.85], [5.57, 10.37, 24.49], [1.12, 13.02, 24.78], [1.13, 5.19, 13.76]]}, "notes_on_the_results": {"doubts": ["For Sn as an interstitial, or on a site beside an interstitial Mo atom, at the boundary: its highest hop along [1-10] moves 4 atoms at once, by 8.3 Å in all, in a cell only 10.0 Å wide, so its barrier may depend on that width.", "For Sn as an interstitial, or on a site beside an interstitial Mo atom, at the boundary: its highest hop along [33-2] moves 8 atoms at once, by 9.8 Å in all, in a cell only 10.0 Å wide, so its barrier may depend on that width."]}, "run_times": ["search for forms and paths on the learned potential PET-MAD, 38 runs (127 to 169 atoms): 1 to 3,852 s each on 8 vCPUs (AMD EPYC, AMD EPYC 9755).", "search for forms and paths on the learned potential PET-MAD, 4 runs (167 to 169 atoms): 36 to 9,542 s each on 16 vCPUs (AMD EPYC 9755).", "force constants on the learned potential PET-MAD, from which DFT's optimiser starts, 35 runs (167 to 169 atoms): 46 to 319 s each on 8 vCPUs (AMD EPYC 9755).", "r²SCAN relaxations of forms, paths and saddles in the DFT code, 43 runs (167 to 169 atoms): 14 to 182 s each on one H100.", "r²SCAN single point, with a search for lower electronic states, in the DFT code, 24 runs (127 to 169 atoms): 33 to 61 s each on one H100.", "PBEsol stresses of the perfect crystal, for its lattice, in the DFT code (1 atoms): 5 s on 16 vCPUs (AMD EPYC).", "PBEsol single point, with a search for lower electronic states, in the DFT code, 13 runs (127 to 169 atoms): 22 to 26 s each on one H100.", "RPBE stresses of the perfect crystal, for its lattice, in the DFT code (1 atoms): 4 s on 16 vCPUs (AMD EPYC).", "RPBE single point, with a search for lower electronic states, in the DFT code, 13 runs (127 to 169 atoms): 15 to 36 s each on one H100.", "r²SCAN single point, with a search for lower electronic states, in the DFT code (168 atoms): 50 s on one H200.", "PBEsol single point, with a search for lower electronic states, in the DFT code (168 atoms): 21 s on one H200.", "RPBE single point, with a search for lower electronic states, in the DFT code (168 atoms): 23 s on one H200.", "r²SCAN relaxations of forms, paths and saddles in the DFT code, 5 runs (127 to 128 atoms): 363 to 1,243 s each on 8 vCPUs (AMD EPYC 9755).", "r²SCAN single point, with a search for lower electronic states, in the DFT code (128 atoms): 265 s on 16 vCPUs (AMD EPYC).", "PBEsol single point, with a search for lower electronic states, in the DFT code (128 atoms): 143 s on 16 vCPUs (AMD EPYC).", "RPBE single point, with a search for lower electronic states, in the DFT code (128 atoms): 108 s on 16 vCPUs (AMD EPYC)."]}